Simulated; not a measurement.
{"formula": "CsVO(PO4)", "space_group": "P2_12_12_1", "property": "infrared spectrum", "method": {"name": "r²SCAN+U (U = 1 eV on V), from the harmonic vibrations at Γ and the Born charges, with those charges from Berry phases, and with the electronic permittivity in HSE06", "program": "dft", "known_error": "In our tests of r²SCAN on 200 measured infrared and Raman lines of 41 crystals, half of the frequencies were within 1.6% and nine in ten within 7%, soft ones worst, but no intensity was compared with a measurement; none of those tests was on a magnet."}, "notes": ["In our tests HSE06's electronic permittivity was 5% below the measured one in MnO, and 7 to 25% below PBEsol+U's in four oxides.", "By symmetry, the optical modes are 24A, seen in Raman spectra alone; and 23B1 + 23B2 + 23B3, seen in both Raman and infrared spectra.", "Only a few kinds of bond are examined in naming a mode's motion, so it may also stretch others.", "The lines are at their harmonic, transverse frequencies. Stability away from Γ wasn't calculated. Intensities are areas, averaged over directions and for a mole of the formula as it's written. A relative one has the largest as 100, and is null where symmetry forbids the line. Brackets give the direction of the field that is absorbed. Only the main shares of the kinetic energy are given.", "The remaining notes are on the crystal's structure and ground state.", "r²SCAN+U can choose the wrong magnetic order, or give one to a crystal that really has none.", "A U can give moments to a compound with one d electron that really has none, as it does the metal SrVO₃, and VO₂, whose ions really pair."], "caution": "The crystal's structure or ground state is in some doubt; see the notes after the results.", "values": {"infrared_active_lines": 69, "strongest_line_cm-1": 1067, "its_intensity_km_per_mol": 987, "total_intensity_km_per_mol": 5058, "highest_polar_longitudinal_frequency_cm-1": 1169, "lines": [{"frequency_cm-1": 40, "symmetry": "A", "relative_intensity": null, "raman_active": true, "kinetic_energy": "Cs 66%, O 24%"}, {"frequency_cm-1": 52, "symmetry": "B1 (∥ c)", "relative_intensity": 0, "raman_active": true, "kinetic_energy": "Cs 55%, O 29%"}, {"frequency_cm-1": 53, "symmetry": "A", "relative_intensity": null, "raman_active": true, "kinetic_energy": "Cs 69%, O 20%"}, {"frequency_cm-1": 55, "symmetry": "B2 (∥ b)", "relative_intensity": 0, "raman_active": true, "kinetic_energy": "Cs 97%"}, {"frequency_cm-1": 55, "symmetry": "B3 (∥ a)", "relative_intensity": 0, "raman_active": true, "kinetic_energy": "Cs 90%"}, {"frequency_cm-1": 57, "symmetry": "A", "relative_intensity": null, "raman_active": true, "kinetic_energy": "Cs 91%"}, {"frequency_cm-1": 58, "symmetry": "B2 (∥ b)", "relative_intensity": 0, "raman_active": true, "kinetic_energy": "Cs 93%"}, {"frequency_cm-1": 63, "symmetry": "B1 (∥ c)", "relative_intensity": 0, "raman_active": true, "kinetic_energy": "Cs 98%"}, {"frequency_cm-1": 65, "symmetry": "B3 (∥ a)", "relative_intensity": 0, "raman_active": true, "kinetic_energy": "Cs 98%"}, {"frequency_cm-1": 67, "symmetry": "A", "relative_intensity": null, "raman_active": true, "kinetic_energy": "O 42%, Cs 39%"}, {"frequency_cm-1": 73, "symmetry": "B1 (∥ c)", "relative_intensity": 2, "raman_active": true, "kinetic_energy": "Cs 63%, O 19%"}, {"frequency_cm-1": 78, "symmetry": "A", "relative_intensity": null, "raman_active": true, "kinetic_energy": "O 49%, Cs 27%"}, {"frequency_cm-1": 78, "symmetry": "B2 (∥ b)", "relative_intensity": 3, "raman_active": true, "kinetic_energy": "Cs 53%, O 26%"}, {"frequency_cm-1": 80, "symmetry": "B3 (∥ a)", "relative_intensity": 3, "raman_active": true, "kinetic_energy": "Cs 52%, O 26%"}, {"frequency_cm-1": 80, "symmetry": "B1 (∥ c)", "relative_intensity": 0, "raman_active": true, "kinetic_energy": "O 53%, Cs 35%"}, {"frequency_cm-1": 92, "symmetry": "A", "relative_intensity": null, "raman_active": true, "kinetic_energy": "O 55%, V 30%"}, {"frequency_cm-1": 102, "symmetry": "B3 (∥ a)", "relative_intensity": 0, "raman_active": true, "kinetic_energy": "O 71%"}, {"frequency_cm-1": 119, "symmetry": "B2 (∥ b)", "relative_intensity": 0, "raman_active": true, "kinetic_energy": "O 74%"}, {"frequency_cm-1": 122, "symmetry": "B1 (∥ c)", "relative_intensity": 0, "raman_active": true, "kinetic_energy": "O 72%, P 22%"}, {"frequency_cm-1": 123, "symmetry": "B2 (∥ b)", "relative_intensity": 0, "raman_active": true, "kinetic_energy": "O 58%, V 35%"}, {"frequency_cm-1": 129, "symmetry": "B1 (∥ c)", "relative_intensity": 0, "raman_active": true, "kinetic_energy": "O 75%, V 19%"}, {"frequency_cm-1": 132, "symmetry": "A", "relative_intensity": null, "raman_active": true, "kinetic_energy": "O 55%, V 23%, P 17%"}, {"frequency_cm-1": 133, "symmetry": "B3 (∥ a)", "relative_intensity": 0, "raman_active": true, "kinetic_energy": "O 79%"}, {"frequency_cm-1": 141, "symmetry": "B2 (∥ b)", "relative_intensity": 0, "raman_active": true, "kinetic_energy": "O 82%"}, {"frequency_cm-1": 162, "symmetry": "B1 (∥ c)", "relative_intensity": 0, "raman_active": true, "kinetic_energy": "O 61%, V 28%"}, {"frequency_cm-1": 167, "symmetry": "A", "relative_intensity": null, "raman_active": true, "kinetic_energy": "O 88%"}, {"frequency_cm-1": 168, "symmetry": "B3 (∥ a)", "relative_intensity": 0, "raman_active": true, "kinetic_energy": "O 64%, V 31%"}, {"frequency_cm-1": 182, "symmetry": "B3 (∥ a)", "relative_intensity": 0, "raman_active": true, "kinetic_energy": "O 69%, P 22%"}, {"frequency_cm-1": 191, "symmetry": "B2 (∥ b)", "relative_intensity": 0, "raman_active": true, "kinetic_energy": "O 81%"}, {"frequency_cm-1": 213, "symmetry": "A", "relative_intensity": null, "raman_active": true, "kinetic_energy": "O 74%"}, {"frequency_cm-1": 221, "symmetry": "B1 (∥ c)", "relative_intensity": 0, "raman_active": true, "kinetic_energy": "O 80%"}, {"frequency_cm-1": 222, "symmetry": "B2 (∥ b)", "relative_intensity": 0, "raman_active": true, "kinetic_energy": "O 78%"}, {"frequency_cm-1": 235, "symmetry": "B3 (∥ a)", "relative_intensity": 0, "raman_active": true, "kinetic_energy": "O 87%"}, {"frequency_cm-1": 244, "symmetry": "A", "relative_intensity": null, "raman_active": true, "kinetic_energy": "O 92%"}, {"frequency_cm-1": 257, "symmetry": "B1 (∥ c)", "relative_intensity": 0, "raman_active": true, "kinetic_energy": "O 90%"}, {"frequency_cm-1": 258, "symmetry": "B3 (∥ a)", "relative_intensity": 0, "raman_active": true, "kinetic_energy": "O 83%"}, {"frequency_cm-1": 266, "symmetry": "B3 (∥ a)", "relative_intensity": 0, "raman_active": true, "kinetic_energy": "O 87%"}, {"frequency_cm-1": 271, "symmetry": "B2 (∥ b)", "relative_intensity": 0, "raman_active": true, "kinetic_energy": "O 94%"}, {"frequency_cm-1": 275, "symmetry": "A", "relative_intensity": null, "raman_active": true, "kinetic_energy": "O 81%"}, {"frequency_cm-1": 279, "symmetry": "B1 (∥ c)", "relative_intensity": 0, "raman_active": true, "kinetic_energy": "O 71%, V 20%"}, {"frequency_cm-1": 281, "symmetry": "B2 (∥ b)", "relative_intensity": 0, "raman_active": true, "kinetic_energy": "O 69%, V 19%"}, {"frequency_cm-1": 291, "symmetry": "B1 (∥ c)", "relative_intensity": 1, "raman_active": true, "kinetic_energy": "O 83%"}, {"frequency_cm-1": 315, "symmetry": "B2 (∥ b)", "relative_intensity": 2, "raman_active": true, "kinetic_energy": "O 82%"}, {"frequency_cm-1": 317, "symmetry": "A", "relative_intensity": null, "raman_active": true, "kinetic_energy": "O 67%, V 27%"}, {"frequency_cm-1": 328, "symmetry": "B3 (∥ a)", "relative_intensity": 4, "raman_active": true, "kinetic_energy": "O 60%, V 23%, P 17%"}, {"frequency_cm-1": 356, "symmetry": "B1 (∥ c)", "relative_intensity": 1, "raman_active": true, "kinetic_energy": "O 85%"}, {"frequency_cm-1": 359, "symmetry": "B2 (∥ b)", "relative_intensity": 8, "raman_active": true, "kinetic_energy": "V 46%, O 38%, P 16%"}, {"frequency_cm-1": 360, "symmetry": "A", "relative_intensity": null, "raman_active": true, "kinetic_energy": "O 62%, V 32%"}, {"frequency_cm-1": 365, "symmetry": "B3 (∥ a)", "relative_intensity": 0, "raman_active": true, "kinetic_energy": "O 83%"}, {"frequency_cm-1": 374, "symmetry": "B3 (∥ a)", "relative_intensity": 7, "raman_active": true, "kinetic_energy": "O 53%, V 35%"}, {"frequency_cm-1": 380, "symmetry": "A", "relative_intensity": null, "raman_active": true, "kinetic_energy": "O 75%, V 23%"}, {"frequency_cm-1": 380, "symmetry": "B2 (∥ b)", "relative_intensity": 0, "raman_active": true, "kinetic_energy": "O 93%"}, {"frequency_cm-1": 393, "symmetry": "B3 (∥ a)", "relative_intensity": 0, "raman_active": true, "kinetic_energy": "O 49%, V 46%"}, {"frequency_cm-1": 401, "symmetry": "A", "relative_intensity": null, "raman_active": true, "kinetic_energy": "O 64%, V 30%"}, {"frequency_cm-1": 409, "symmetry": "B1 (∥ c)", "relative_intensity": 11, "raman_active": true, "kinetic_energy": "O 59%, V 33%"}, {"frequency_cm-1": 436, "symmetry": "B2 (∥ b)", "relative_intensity": 0, "raman_active": true, "kinetic_energy": "V 59%, O 32%"}, {"frequency_cm-1": 440, "symmetry": "B1 (∥ c)", "relative_intensity": 34, "raman_active": true, "kinetic_energy": "V 59%, O 36%"}, {"frequency_cm-1": 531, "symmetry": "B3 (∥ a)", "relative_intensity": 15, "raman_active": true, "kinetic_energy": "O 82%"}, {"frequency_cm-1": 533, "symmetry": "B2 (∥ b)", "relative_intensity": 0, "raman_active": true, "kinetic_energy": "O 79%, P 15%"}, {"frequency_cm-1": 534, "symmetry": "A", "relative_intensity": null, "raman_active": true, "kinetic_energy": "O 80%, V 19%"}, {"frequency_cm-1": 540, "symmetry": "B1 (∥ c)", "relative_intensity": 0, "raman_active": true, "kinetic_energy": "O 85%"}, {"frequency_cm-1": 557, "symmetry": "B2 (∥ b)", "relative_intensity": 13, "raman_active": true, "kinetic_energy": "O 84%"}, {"frequency_cm-1": 564, "symmetry": "A", "relative_intensity": null, "raman_active": true, "kinetic_energy": "O 84%"}, {"frequency_cm-1": 570, "symmetry": "B1 (∥ c)", "relative_intensity": 3, "raman_active": true, "kinetic_energy": "O 83%"}, {"frequency_cm-1": 572, "symmetry": "B3 (∥ a)", "relative_intensity": 11, "raman_active": true, "kinetic_energy": "O 80%"}, {"frequency_cm-1": 579, "symmetry": "B1 (∥ c)", "relative_intensity": 0, "raman_active": true, "kinetic_energy": "O 65%, P 28%"}, {"frequency_cm-1": 582, "symmetry": "A", "relative_intensity": null, "raman_active": true, "kinetic_energy": "O 61%, P 26%"}, {"frequency_cm-1": 587, "symmetry": "B3 (∥ a)", "relative_intensity": 0, "raman_active": true, "kinetic_energy": "O 67%, P 24%"}, {"frequency_cm-1": 594, "symmetry": "B2 (∥ b)", "relative_intensity": 3, "raman_active": true, "kinetic_energy": "O 66%, P 22%"}, {"frequency_cm-1": 638, "symmetry": "B1 (∥ c)", "relative_intensity": 24, "raman_active": true, "kinetic_energy": "O 74%, P 22%"}, {"frequency_cm-1": 651, "symmetry": "A", "relative_intensity": null, "raman_active": true, "kinetic_energy": "O 69%, P 25%"}, {"frequency_cm-1": 651, "symmetry": "B3 (∥ a)", "relative_intensity": 13, "raman_active": true, "kinetic_energy": "O 74%, P 22%"}, {"frequency_cm-1": 664, "symmetry": "B2 (∥ b)", "relative_intensity": 1, "raman_active": true, "kinetic_energy": "O 80%"}, {"frequency_cm-1": 948, "symmetry": "B3 (∥ a)", "relative_intensity": 9, "raman_active": true, "kinetic_energy": "O 81%, P 19%", "motion": "stretches P–O"}, {"frequency_cm-1": 955, "symmetry": "B1 (∥ c)", "relative_intensity": 11, "raman_active": true, "kinetic_energy": "O 91%", "motion": "stretches P–O"}, {"frequency_cm-1": 955, "symmetry": "A", "relative_intensity": null, "raman_active": true, "kinetic_energy": "O 76%, P 23%", "motion": "stretches P–O"}, {"frequency_cm-1": 955, "symmetry": "B2 (∥ b)", "relative_intensity": 2, "raman_active": true, "kinetic_energy": "O 89%", "motion": "stretches P–O"}, {"frequency_cm-1": 960, "symmetry": "A", "relative_intensity": null, "raman_active": true, "kinetic_energy": "O 74%, P 25%", "motion": "stretches P–O"}, {"frequency_cm-1": 965, "symmetry": "B1 (∥ c)", "relative_intensity": 4, "raman_active": true, "kinetic_energy": "O 59%, P 40%", "motion": "stretches P–O"}, {"frequency_cm-1": 966, "symmetry": "B2 (∥ b)", "relative_intensity": 33, "raman_active": true, "kinetic_energy": "O 62%, P 36%", "motion": "stretches P–O"}, {"frequency_cm-1": 969, "symmetry": "B3 (∥ a)", "relative_intensity": 8, "raman_active": true, "kinetic_energy": "O 72%, P 27%", "motion": "stretches P–O"}, {"frequency_cm-1": 999, "symmetry": "B1 (∥ c)", "relative_intensity": 3, "raman_active": true, "kinetic_energy": "O 73%, V 23%", "motion": "stretches V–O"}, {"frequency_cm-1": 1001, "symmetry": "B3 (∥ a)", "relative_intensity": 13, "raman_active": true, "kinetic_energy": "O 74%, V 25%", "motion": "stretches V–O"}, {"frequency_cm-1": 1002, "symmetry": "B2 (∥ b)", "relative_intensity": 9, "raman_active": true, "kinetic_energy": "O 75%, V 23%", "motion": "stretches V–O"}, {"frequency_cm-1": 1012, "symmetry": "A", "relative_intensity": null, "raman_active": true, "kinetic_energy": "O 74%, V 25%", "motion": "stretches V–O"}, {"frequency_cm-1": 1048, "symmetry": "A", "relative_intensity": null, "raman_active": true, "kinetic_energy": "O 59%, P 40%", "motion": "stretches P–O"}, {"frequency_cm-1": 1053, "symmetry": "B2 (∥ b)", "relative_intensity": 61, "raman_active": true, "kinetic_energy": "O 59%, P 41%", "motion": "stretches P–O"}, {"frequency_cm-1": 1055, "symmetry": "B3 (∥ a)", "relative_intensity": 77, "raman_active": true, "kinetic_energy": "O 61%, P 38%", "motion": "stretches P–O"}, {"frequency_cm-1": 1067, "symmetry": "B1 (∥ c)", "relative_intensity": 100, "raman_active": true, "kinetic_energy": "O 66%, P 33%", "motion": "stretches P–O"}, {"frequency_cm-1": 1072, "symmetry": "A", "relative_intensity": null, "raman_active": true, "kinetic_energy": "O 67%, P 33%", "motion": "stretches P–O"}, {"frequency_cm-1": 1131, "symmetry": "B1 (∥ c)", "relative_intensity": 16, "raman_active": true, "kinetic_energy": "O 62%, P 37%", "motion": "stretches P–O"}, {"frequency_cm-1": 1142, "symmetry": "B2 (∥ b)", "relative_intensity": 0, "raman_active": true, "kinetic_energy": "O 64%, P 34%", "motion": "stretches P–O"}, {"frequency_cm-1": 1165, "symmetry": "B3 (∥ a)", "relative_intensity": 0, "raman_active": true, "kinetic_energy": "O 63%, P 36%", "motion": "stretches P–O"}]}, "structure": {"cell": {"a": 7.391, "b": 7.702, "c": 9.758}, "sites": [["Cs", "4a", 0.1311, 0.1357, 0.336], ["V", "4a", 0.1113, 0.5691, 0.5399], ["P", "4a", 0.1579, 0.3647, 0.8446], ["O", "4a", 0.0129, 0.7529, 0.6586], ["O", "4a", 0.0507, 0.9588, 0.0257], ["O", "4a", 0.1557, 0.5062, 0.9587], ["O", "4a", 0.1739, 0.7409, 0.3934], ["O", "4a", 0.1922, 0.4442, 0.7041]], "relaxed_in": "r²SCAN+U (U = 1 eV on V)", "starting_structure": "a measured one from the Crystallography Open Database"}, "ground_state": {"method": "r²SCAN+U", "program": "dft", "energy_above_hull_meV_per_atom": 0, "magnetic_order": "ferromagnetic", "kind_of_order_is_decided_in_this_method": false}, "notes_on_the_results": {"notes": ["The Born charges, as means over directions and each element's atoms, are 1.36 for Cs, 3.06 for V, 3.59 for P and −1.60 for O. A line's dipole needn't follow from the mean Born charges, since their principal values run from 2.08 to 4.36 for P and from −3.77 to −0.70 for O.", "The remaining notes are on the crystal's structure and ground state.", "The magnetic order is undecided, since the lowest states are too close to rank with confidence.", "The gap depends on the order: in r²SCAN+U and on the same k-points, another state, with opposed spins and no net moment, has a gap that is 0.07 eV wider."]}, "run_times": {"this_property": ["r²SCAN+U finite-difference Γ-point phonons with their ground state (32 atoms, 36 k-points, spin-polarised): 17 min on 16 vCPUs (AMD EPYC).", "r²SCAN+U single point with Berry-phase polarisation, 49 runs (32 atoms, 48 k-points, spin-polarised): 26 to 60 s each on 16 vCPUs (AMD EPYC), summing to 33 min.", "HSE06 single point (32 atoms, 8 k-points, spin-polarised): 5.1 min on 16 vCPUs (AMD EPYC).", "HSE06 DFPT permittivity and Born charges with their ground state (32 atoms, 8 k-points, further k-points of its own for the field's response, spin-polarised): 6.4 min on 32 vCPUs (AMD EPYC).", "Together these used 18 vCPU-hours."]}}